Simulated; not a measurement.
{"formula": "Li7Mn5O12", "space_group": "P-1", "property": "altermagnetism and spin splitting", "method": {"name": "r²SCAN+U (U = 1.7 eV on Mn)", "program": "dft", "known_error": "Its classing of a given order agreed with a second analysis for all 137 antiferromagnets in our tests, so it is as sure as the calculated order and structure."}, "notes": ["The remaining notes are on the crystal's structure and ground state.", "In our tests on oxides, the gap in r²SCAN with a U missed measured ones by 0.5 eV on average, and was about as often too wide as too narrow.", "r²SCAN+U can choose the wrong magnetic order, or give one to a crystal that really has none."], "structure": {"cell": {"a": 4.954, "b": 4.97, "c": 9.758, "alpha": 86.93, "beta": 78.64, "gamma": 62.46}, "sites": [["Li", "1a", 0, 0, 0], ["Li", "2i", 0.0862, 0.3229, 0.7533], ["Li", "2i", 0.2409, 0.0029, 0.2468], ["Li", "2i", 0.4182, 0.6639, 0.7575], ["Mn", "1f", 0.5, 0, 0.5], ["Mn", "2i", 0.1669, 0.6661, 0.501], ["Mn", "2i", 0.3319, 0.3322, 0.0001], ["O", "2i", 0.0519, 0.628, 0.8908], ["O", "2i", 0.1555, 0.9712, 0.6212], ["O", "2i", 0.177, 0.3622, 0.3816], ["O", "2i", 0.3166, 0.6452, 0.1115], ["O", "2i", 0.4076, 0.9859, 0.8914], ["O", "2i", 0.4904, 0.3034, 0.618]], "relaxed_in": "r²SCAN+U (U = 1.7 eV on Mn)", "starting_structure": "a calculated one from the Materials Project"}, "values": {"is_altermagnet": false, "largest_spin_moment_within_a_sphere_μB": 3.29}, "ground_state": {"method": "r²SCAN+U", "program": "dft", "energy_above_hull_meV_per_atom": 23, "magnetic_order": "antiferromagnetic"}, "notes_on_the_results": {"notes": ["In the calculated order, spins are opposed in all of the Mn1–Mn2 pairs at 2.83 Å and in all of the Mn2–Mn2 pairs at 2.83 Å. An element's sites are numbered as they come in the structure. The real crystal's pattern can be another.", "It isn't an altermagnet, since a translation takes one spin's atoms to the other's, which makes the two spins' bands the same at every k-point. None of the orders that were searched is one."]}}